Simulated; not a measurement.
{"formula": "CsRb3O2", "space_group": "Pn-3m", "property": "spin–orbit splittings at the band edges", "method": {"name": "r²SCAN with spin–orbit coupling", "program": "dft", "known_error": "In our tests on 11 semiconductors with no atom heavier than tellurium, r²SCAN's split-off energies were typically 5% under the measured ones (in Carrier and Wei, arXiv:cond-mat/0403409), while its gaps are usually too narrow, and its spin splittings have had only one test against measurement (Sakano et al., arXiv:1205.3005)."}, "notes": ["The bands, and so the gap, were made self-consistent with spin–orbit coupling, with no atom moved.", "The crystal has an inversion, which with time reversal keeps every level twofold, so no band's spins are split.", "The remaining notes are on the crystal's structure and ground state.", "The gap in r²SCAN+rVV10 is typically 20 to 30% too narrow, by our tests."], "structure": {"origin_choice": 2, "cell": {"a": 6.806}, "sites": [["Cs", "2a", 0.25, 0.25, 0.25], ["Rb", "6d", 0.25, 0.75, 0.75], ["O", "4b", 0, 0, 0]], "relaxed_in": "r²SCAN+rVV10", "starting_structure": "a calculated one from the Alexandria database"}, "values": {"r²SCAN_gap_without_the_coupling_eV": 1.83, "r²SCAN_gap_with_the_coupling_eV": 1.81, "valence_top_at": "Γ", "conduction_bottom_at": "Γ", "valence_spin_splitting_meV": 0, "valence_spin_splitting_coefficient_α_eV_Å": 0, "conduction_spin_splitting_meV": 0, "conduction_spin_splitting_coefficient_α_eV_Å": 0}, "ground_state": {"method": "r²SCAN+rVV10", "program": "dft", "energy_above_hull_meV_per_atom": 25, "magnetic_order": "none"}, "notes_on_the_results": {"notes": ["Without the coupling, the valence edge at Γ is a threefold level. With it, the second pair of levels there lies under 1 meV lower than the first, and the third 73 meV lower. The closest fit to one threefold level has a split-off energy of 73 meV. That doesn't count as a value, since without the coupling another level lies only 189 meV beyond it, and may be among those pairs.", "Without the coupling, the conduction edge isn't a threefold level that lies clear of the other bands, so it gets no split-off energy."]}, "run_times": {"this_property": ["r²SCAN single point, 2 runs (12 atoms): 6 s (32 k-points) and 17 s (128 k-points) on 4 vCPUs (Intel Xeon).", "r²SCAN single point with band energies, 2 runs (12 atoms, 32 k-points): 11 s (bands at 2 k-points) and 16 s (bands at 19 k-points) on 4 vCPUs (Intel Xeon).", "r²SCAN+SOC single point with band energies (12 atoms, 32 k-points, with a search for the band edges over many further k-points): 9 s on 16 vCPUs (Intel Xeon).", "Together these used 5.7 vCPU-minutes."]}}